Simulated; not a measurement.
{"formula": "LiAg2VS4", "space_group": "I-42m", "property": "Bader charges", "method": {"name": "r²SCAN, with Bader's analysis of the density", "program": "our DFT code", "known_error": "In our tests on over 100 crystals, our DFT code's and VASP's mean charges of an element differed by 0.01 e in the median, and by about 0.3 e at most, in perchlorates, where our DFT code's match a calculation with all the electrons."}, "notes": ["A Bader charge is not an oxidation state: in a salt it's usually smaller, and in an alloy it also counts how the atoms share the space.", "Our own script averages the atoms' charges, and gives any maximum of the density on a bond between two like atoms of a non-metal or metalloid to those atoms.", "The remaining notes are on the crystal's structure and ground state.", "r²SCAN puts Cu's and Ag's filled d levels too high, so such a compound's gap is typically 0.6 to 1.1 eV too narrow, and can close."], "structure": {"cell": {"a": 5.62, "c": 10.996}, "sites": [["Li", "2a", 0, 0, 0], ["Ag", "4d", 0, 0.5, 0.25], ["V", "2b", 0, 0, 0.5], ["S", "8i", 0.2255, 0.2255, 0.3896]], "relaxed_in": "r²SCAN", "starting_structure": "a calculated one from the Alexandria database"}, "values": {"mean_charges_e": {"Li": 0.9, "Ag": 0.48, "V": 1.63, "S": -0.87}, "mean_basin_volumes_Å3": {"Li": 4.0, "Ag": 21.7, "V": 10.0, "S": 29.1}}, "ground_state": {"method": "r²SCAN", "program": "our DFT code", "energy_above_hull_meV_per_atom": 7, "magnetic_order": "none"}, "run_times": {"this_property": ["Our DFT code, r²SCAN single point with Bader charges (8 atoms, 245 k-points): 17 s on 4 vCPUs (Intel Xeon)."]}}